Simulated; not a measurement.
{"formula": "ZnNi2O4", "space_group": "Cm", "property": "band gap", "method": {"name": "HSE06, without phonons or spin–orbit coupling", "program": "dft", "known_error": "In our tests on 44 magnetic insulators of 3d metals, HSE06 missed the measured gap, mostly an edge of absorption, by 0.7 eV on average, and was usually too wide."}, "notes": ["The least direct gap is taken within one spin.", "HSE06 can hold up moments and open a false gap in a compound that is really a metal, as many with one d electron or a mixed valence are.", "Coordinates of k are in the reciprocal axes of the conventional cell.", "The remaining notes are on the crystal's structure and ground state.", "r²SCAN+U can choose the wrong magnetic order, or give one to a crystal that really has none.", "With a U, an order of the d orbitals can distort a crystal far more than it really does."], "structure": {"cell": {"a": 10.026, "b": 5.784, "c": 14.337, "beta": 90.94}, "sites": [["Zn", "2a", 0, 0, 0], ["Zn", "2a", 0.0044, 0, 0.6166], ["Zn", "2a", 0.0142, 0, 0.2361], ["Zn", "2a", 0.3312, 0, 0.666], ["Zn", "2a", 0.6644, 0, 0.3338], ["Zn", "2a", 0.6727, 0, 0.9516], ["Ni", "2a", 0.1714, 0, 0.4496], ["Ni", "2a", 0.3392, 0, 0.2844], ["Ni", "2a", 0.3441, 0, 0.9043], ["Ni", "2a", 0.5077, 0, 0.1195], ["Ni", "2a", 0.6755, 0, 0.5702], ["Ni", "2a", 0.8398, 0, 0.7846], ["Ni", "4b", 0.0886, 0.2501, 0.7844], ["Ni", "4b", 0.2575, 0.2501, 0.119], ["Ni", "4b", 0.4204, 0.25, 0.45], ["O", "2a", 0.0176, 0, 0.3721], ["O", "2a", 0.153, 0, 0.7148], ["O", "2a", 0.1935, 0, 0.1876], ["O", "2a", 0.3245, 0, 0.5288], ["O", "2a", 0.3571, 0, 0.0399], ["O", "2a", 0.4848, 0, 0.3808], ["O", "2a", 0.5228, 0, 0.8546], ["O", "2a", 0.6611, 0, 0.1973], ["O", "2a", 0.6886, 0, 0.7058], ["O", "2a", 0.8221, 0, 0.05], ["O", "2a", 0.8538, 0, 0.5198], ["O", "2a", 0.9934, 0, 0.8635], ["O", "4b", 0.0847, 0.2288, 0.5202], ["O", "4b", 0.095, 0.273, 0.048], ["O", "4b", 0.2526, 0.2715, 0.8549], ["O", "4b", 0.2589, 0.2237, 0.3776], ["O", "4b", 0.4194, 0.2239, 0.1908], ["O", "4b", 0.4266, 0.2731, 0.7131]], "relaxed_in": "r²SCAN+U (U = 2.4 eV on Ni)", "starting_structure": "a calculated one from the Materials Project"}, "values": {"band_gap_eV": 1.2, "gap_type": "indirect", "valence_top_at": "Γ", "conduction_bottom_at": "zone-boundary point k = (0.5, 0.5, 0)", "least_direct_gap_eV": 1.4, "least_direct_gap_at": "zone-boundary point k = (0.5, 0.5, 0)", "sizes_of_the_largest_moments_within_atomic_spheres_μB": {"Ni": 1.69, "O": 0.16}}, "ground_state": {"method": "r²SCAN+U", "program": "dft", "energy_above_hull_meV_per_atom": 44, "band_gap_eV": 0.1, "magnetic_order": "ferrimagnetic"}, "notes_on_the_results": {"notes": ["Both edges belong to the majority spin.", "The remaining notes are on the crystal's structure and ground state.", "The crystal's relaxation began in space group P3m1 with 42 atoms in the primitive cell, and didn't keep that symmetry.", "The crystal lies 44 meV per atom above another structure of this formula, one from the Materials Project in space group I4_1/a."]}, "run_times": {"this_property": ["HSE06 single point with band energies, 2 runs (42 atoms, 24 k-points, spin-polarised): 4.2 min (bands at 4 k-points) and 4.5 min (bands at 7 k-points) on 32 vCPUs (Intel Xeon)."]}}